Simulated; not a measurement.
{"formula": "NaBiSi2O6", "space_group": "C2/c", "property": "band gap", "method": {"name": "HSE06, without phonons or spin–orbit coupling, but for the values that name the coupling", "program": "dft", "known_error": "In our tests on 56 compounds of Tl, Pb or Bi, HSE06 without spin–orbit coupling missed the measured gap by 0.5 eV on average, and was usually too wide."}, "notes": ["The change that spin–orbit coupling makes to the gap is from HSE06 made self-consistent with it.", "In our tests on 16 gaps under 4 eV, HSE06 with the coupling was 0.2 eV narrower than measured on average, and it can be 1 eV narrower in an ionic crystal.", "Coordinates of k are in the reciprocal axes of the conventional cell."], "values": {"band_gap_eV": 5.11, "gap_type": "direct", "valence_top_at": "zone-boundary point k = (1, 0, 0)", "conduction_bottom_at": "zone-boundary point k = (1, 0, 0)", "least_direct_gap_eV": 5.11, "band_gap_with_spin_orbit_eV": 4.65, "least_direct_gap_with_spin_orbit_eV": 4.65}, "structure": {"cell": {"a": 10.293, "b": 9.545, "c": 5.282, "beta": 103.63}, "sites": [["Na", "4e", 0, 0.0895, 0.25], ["Bi", "4e", 0, 0.7136, 0.25], ["Si", "8f", 0.2211, 0.4072, 0.2565], ["O", "8f", 0.1179, 0.1133, 0.67], ["O", "8f", 0.1351, 0.2693, 0.1655], ["O", "8f", 0.1792, 0.4772, 0.5136]], "relaxed_in": "r²SCAN", "starting_structure": "a calculated one from the Alexandria database"}, "ground_state": {"method": "r²SCAN", "program": "dft", "energy_above_hull_meV_per_atom": 20, "band_gap_eV": 4.26, "band_gap_with_spin_orbit_eV": 3.8, "magnetic_order": "none"}, "run_times": {"this_property": ["HSE06 single point with band energies, 2 runs (20 atoms): 11 s (18 k-points, bands at 1 k-point) and 23 s (24 k-points, bands at 4 k-points) on 16 vCPUs.", "HSE06+SOC single point with band energies (20 atoms, 18 k-points, bands at 1 k-point): 44 s on 16 vCPUs (AMD EPYC).", "Together these used 21 vCPU-minutes."]}}